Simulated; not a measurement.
{"formula": "CaZn3O4", "space_group": "Cm", "property": "point defect", "of": {"defect": "Er on Ca's site"}, "method": {"name": "HSE06 supercell at one k-point, with the atoms held where r²SCAN left them after a search in PBEsol, and corrected for its size, with the 4f electrons of Er held in the core, as many as Er³⁺ has", "program": "VASP 6.6.1, with our DFT code for the band gap and the permittivities, and pydefect 0.10.1 for the correction", "known_error": "This sort of defect wasn't checked systematically, but donors' levels deeper than 0.1 eV were 0.3 eV from measured ones on average, and anion vacancies' 0.5 eV; any level at which the 4f shell of Er gains or loses an electron is missing, and so is any charge that needs one."}, "notes": ["Charges from +1 to −1 were calculated, in a supercell of 72 atoms whose images lie 10.1 Å apart. There, at one mean-value k-point, away from Γ, VASP relaxed ten defect structures with PBEsol, and then, with r²SCAN, the best at each charge that the defect held. A relaxation stops, often at its first step in the second functional, once it is predicted to gain under 4 meV more in the first or 8 meV in the second, and that gain is counted. One that runs out of steps may have up to 50 meV left. The size correction (after Kumagai and Oba) uses a static permittivity of 8.8 to 9.5 by axis.", "The remaining notes are on the crystal's structure and ground state.", "The gap of an oxide of Zn, Cd, In or tetravalent Sn in r²SCAN is often half the real one."], "caution": "Some of these results are doubtful; see the notes after them.", "values": {"stable_charges": null, "transition_levels": null}, "structure": {"cell": {"a": 12.103, "b": 3.374, "c": 5.784, "beta": 117.89}, "sites": [["Ca", "2a", 0, 0, 0], ["Zn", "2a", 0.2402, 0, 0.8913], ["Zn", "2a", 0.5006, 0, 0.4877], ["Zn", "2a", 0.7557, 0, 0.4133], ["O", "2a", 0.0552, 0, 0.6887], ["O", "2a", 0.3087, 0, 0.2922], ["O", "2a", 0.5742, 0, 0.2545], ["O", "2a", 0.7935, 0, 0.7895]], "relaxed_in": "r²SCAN", "starting_structure": "a calculated one from the Alexandria database"}, "ground_state": {"method": "r²SCAN", "program": "our DFT code", "energy_above_hull_meV_per_atom": 100, "magnetic_order": "none"}, "notes_on_the_results": {"notes": ["VASP then ran HSE06 on two of the defect's structures and on the perfect cell, with the atoms held. Those are the states that were stable in r²SCAN or might become so, and the hybrid hasn't tested any other charge. The valence-band top is the perfect cell's highest level, moved by r²SCAN's step from its k-point to the true top, and the gap of 3.0 eV is HSE06's by our DFT code.", "Its levels in HSE06 aren't settled, since not every run finished soundly.", "Counting from the valence-band top, the study from r²SCAN's energies, in the same gap, has (+1/0) shallow, about 0.043 eV from the conduction-band bottom by a hydrogen-like model.", "These further numbers aren't settled. HSE06 has only a state at a charge of +1, and so no level.", "The remaining notes are on the crystal's structure and ground state.", "Learned potentials relaxed some other structures of this formula and put them higher, and DFT didn't calculate them, so one may still be lower."]}, "run_times": {"this_property": ["Our DFT code, r²SCAN single point (8 atoms, 96 k-points): 8 s on 4 vCPUs (AMD EPYC).", "Our DFT code, HSE06 single point with band energies (8 atoms, 108 k-points, bands at 1 k-point): 39 s on 16 vCPUs (AMD EPYC).", "Our DFT code, r²SCAN single point with band energies (8 atoms, 225 k-points, bands at 4 k-points): 11 s on 4 vCPUs (AMD EPYC).", "Our DFT code, r²SCAN DFPT Γ-point phonons, permittivity and Born charges with their ground state (8 atoms, 135 k-points, further k-points of its own for the field's response): 37 s on 16 vCPUs (AMD EPYC).", "pydefect, finite-size charge corrections, 10 runs: 2 to 3 s each on 4 vCPUs (Intel Xeon), summing to 24 s.", "Its runs, timed or not, include those on the perfect crystal, and the semilocal search for the defect's structures."]}}